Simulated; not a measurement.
{"formula": "Gd3Ni5Al19", "space_group": "Cmcm", "property": "electric field gradients and quadrupole couplings", "method": {"name": "r²SCAN", "program": "our DFT code", "known_error": "In our tests on 74 crystals, none a known magnet or with a U, 83 quadrupole couplings lay typically 10% from the measured ones, but small ones can be far off, and in four salts with nearly degenerate d orbitals Fe's Mössbauer splittings were mostly 1.6 to 3 times too large."}, "notes": ["The gradients are for atoms at rest. Vzz is the tensor's principal value of largest size. A coupling is the size of eQVzz/h, for the isotope's tabulated quadrupole moment Q (Stone, IAEA, INDC(NDS)-0833, 2021). A site's number counts its element's sites in the structure's order.", "Spin–orbit coupling is left out, which can move the gradients at and beside Gd. In our tests it moved some heavy elements' by next to nothing, and Bi's in Bi₂Se₃ by over half.", "The gradient at Gd1 and Gd2 is less sure than the known error says: in our tests on three metals, Gd's was 0.4 to 1.6 times the measured one.", "The gradients are those of the magnetic state, whose order, uneven filling of the orbitals or slight distortion can give a site a gradient or an asymmetry that the structure's symmetry forbids. Where it makes a site's atoms differ, the largest is given. An NQR line leaves out the hyperfine field of that order, which would split it.", "The remaining notes are on the crystal's structure and ground state.", "r²SCAN can choose the wrong magnetic order in a metal."], "caution": "Some of these results are doubtful; see the notes after them.", "structure": {"cell": {"a": 4.062, "b": 15.912, "c": 26.913}, "sites": [["Gd", "4c", 0, 0.1113, 0.25], ["Gd", "8f", 0, 0.3333, 0.1351], ["Ni", "4c", 0, 0.4536, 0.25], ["Ni", "8f", 0, 0.1592, 0.542], ["Ni", "8f", 0, 0.4467, 0.5835], ["Al", "4c", 0, 0.3059, 0.25], ["Al", "8f", 0, 0.036, 0.6001], ["Al", "8f", 0, 0.0787, 0.7018], ["Al", "8f", 0, 0.0965, 0.0375], ["Al", "8f", 0, 0.1292, 0.135], ["Al", "8f", 0, 0.2659, 0.0283], ["Al", "8f", 0, 0.2779, 0.693], ["Al", "8f", 0, 0.292, 0.5879], ["Al", "8f", 0, 0.432, 0.0305], ["Al", "8f", 0, 0.4659, 0.6735]], "relaxed_in": "r²SCAN", "starting_structure": "a measured one from the Crystallography Open Database"}, "values": {"sites": {"Gd1": {"Vzz_1e21_V_per_m2": -2.5, "asymmetry": 0.36, "isotope": "155Gd", "quadrupole_coupling_size_MHz": 76.8, "highest_NQR_line_MHz": 39.2}, "Gd2": {"Vzz_1e21_V_per_m2": 7.1, "asymmetry": 0.49, "isotope": "155Gd", "quadrupole_coupling_size_MHz": 218, "highest_NQR_line_MHz": 113}, "Ni1": {"Vzz_1e21_V_per_m2": 2.93, "asymmetry": 0.17, "isotope": "61Ni", "quadrupole_coupling_size_MHz": 11.5, "highest_NQR_line_MHz": 5.77}, "Ni2": {"Vzz_1e21_V_per_m2": 1.77, "asymmetry": 0.32, "isotope": "61Ni", "quadrupole_coupling_size_MHz": 6.94, "highest_NQR_line_MHz": 3.53}, "Ni3": {"Vzz_1e21_V_per_m2": 1.01, "asymmetry": 0.58, "isotope": "61Ni", "quadrupole_coupling_size_MHz": 3.97, "highest_NQR_line_MHz": 2.1}, "Al1": {"Vzz_1e21_V_per_m2": -2.15, "asymmetry": 0.96, "Vzz_axis": "along b (towards a neighbouring Ni)", "isotope": "27Al", "quadrupole_coupling_size_MHz": 7.62, "highest_NQR_line_MHz": 2.03}, "Al2": {"Vzz_1e21_V_per_m2": 1.65, "asymmetry": 0.36, "Vzz_axis": "at 46° to its shortest bond (to Ni)", "isotope": "27Al", "quadrupole_coupling_size_MHz": 5.86, "highest_NQR_line_MHz": 1.72}, "Al3": {"Vzz_1e21_V_per_m2": 3.03, "asymmetry": 0.19, "Vzz_axis": "at 90° to its shortest bond (to Ni)", "isotope": "27Al", "quadrupole_coupling_size_MHz": 10.8, "highest_NQR_line_MHz": 3.2}, "Al4": {"Vzz_1e21_V_per_m2": 3.43, "asymmetry": 0.71, "Vzz_axis": "at 89° to its shortest bond (to Ni)", "isotope": "27Al", "quadrupole_coupling_size_MHz": 12.2, "highest_NQR_line_MHz": 3.37}, "Al5": {"Vzz_1e21_V_per_m2": -0.31, "asymmetry": 0.7, "Vzz_axis": "at 41° to its shortest bond (to Al)", "isotope": "27Al", "quadrupole_coupling_size_MHz": 1.09, "highest_NQR_line_MHz": 0.302}, "Al6": {"Vzz_1e21_V_per_m2": 3.53, "asymmetry": 0.15, "Vzz_axis": "at 80° to its shortest bond (to Ni)", "isotope": "27Al", "quadrupole_coupling_size_MHz": 12.5, "highest_NQR_line_MHz": 3.73}, "Al7": {"Vzz_1e21_V_per_m2": 1.71, "asymmetry": 0.82, "Vzz_axis": "at 41° to its shortest bond (to Al)", "isotope": "27Al", "quadrupole_coupling_size_MHz": 6.05, "highest_NQR_line_MHz": 1.65}, "Al8": {"Vzz_1e21_V_per_m2": -2.29, "asymmetry": 0.19, "Vzz_axis": "at 21° to its shortest bond (to Ni)", "isotope": "27Al", "quadrupole_coupling_size_MHz": 8.12, "highest_NQR_line_MHz": 2.42}, "Al9": {"Vzz_1e21_V_per_m2": 2.01, "asymmetry": 0.41, "Vzz_axis": "at 63° to its shortest bond (to Ni)", "isotope": "27Al", "quadrupole_coupling_size_MHz": 7.11, "highest_NQR_line_MHz": 2.07}, "Al10": {"Vzz_1e21_V_per_m2": -2.66, "asymmetry": 0.08, "Vzz_axis": "towards a neighbouring Ni", "isotope": "27Al", "quadrupole_coupling_size_MHz": 9.43, "highest_NQR_line_MHz": 2.83}}}, "ground_state": {"method": "r²SCAN", "program": "our DFT code", "energy_above_hull_meV_per_atom": 4, "magnetic_order": "antiferromagnetic", "kind_of_order_is_decided_in_this_method": false}, "notes_on_the_results": {"notes": ["By Löwdin's projections, Al3's p orbital along the axis of Vzz holds 0.64 electrons, and the two across it 0.81 each on average; Al4's p orbital along the axis of Vzz holds 0.59 electrons, and the two across it 0.80 each on average; Al6's p orbital along the axis of Vzz holds 0.64 electrons, and the two across it 0.83 each on average. These counts move charge from anions to cations, so they compare only between sites with like neighbours, and to about 0.03 electron. In our tests such counts followed large changes of a gradient, but not always those of about 10%.", "The gradient at Ni1, Ni2 and Ni3 is less sure than the known error says. In our repeats of gradients over 0.3 × 10²¹ V/m² that passed our other checks, our DFT code's and VASP's sizes differed by over a quarter at 17 of 48 sites of Ni and 12 of 44 of Ir, against 4% of all others.", "At Gd1, Gd2, Ni1, Ni2 and Ni3, a coarser mesh of k-points may change the gradient by up to a quarter, or by 0.04 × 10²¹ V/m² where it is small.", "Where the asymmetry is near 1, Vzz's sign and axis say little.", "The remaining notes are on the crystal's structure and ground state.", "The magnetic order is undecided, since the lowest states are too close to rank with confidence."]}, "run_times": {"this_property": ["Our DFT code, r²SCAN single point with electric field gradients (108 atoms, 56 k-points, spin-polarised): 6.8 min on 32 vCPUs (Intel Xeon).", "Our DFT code, r²SCAN single point with electric field gradients (108 atoms, 32 k-points, spin-polarised): 5.9 min on 16 vCPUs (AMD EPYC).", "Our DFT code, r²SCAN single point (108 atoms, 48 k-points, spin-polarised): 7.5 min on 32 vCPUs (Intel Xeon).", "Together these used 9.2 vCPU-hours."]}}